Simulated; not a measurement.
{"formula": "Cs2Hf(BO3)2", "space_group": "R-3m", "property": "refractive index and optical absorption", "method": {"name": "r²SCAN+rVV10 by independent particles, moved to HSE06's gap, without excitons, local fields, phonons or spin–orbit coupling", "program": "dft", "known_error": "In our tests on 54 crystals with direct gaps over 1.2 eV, it missed the refractive index measured below the gap by 3% on average, while Abbe numbers were about a quarter too high, and absorption near the edge was often only half the measured."}, "notes": ["The remaining notes are on the crystal's structure and ground state.", "The gap in r²SCAN+rVV10 is typically 20 to 30% too narrow, by our tests."], "caution": "The crystal's structure or ground state is in some doubt; see the notes after the results.", "structure": {"cell": {"a": 5.354, "c": 20.263}, "sites": [["Cs", "6c", 0, 0, 0.2119], ["Hf", "3a", 0, 0, 0], ["B", "6c", 0, 0, 0.3905], ["O", "18h", 0.1489, 0.8511, 0.608]], "relaxed_in": "r²SCAN+rVV10", "starting_structure": "a calculated one, made by putting other elements into a structure from the Materials Project or the Crystallography Open Database and relaxing it with the learned potential PET-OMat"}, "values": {"refractive_index_at_long_wavelengths": 1.75, "electronic_permittivity": 3.07, "refractive_index_at_589_nm": 1.77, "refractive_index_at_589_nm_by_polarisation": {"across c": 1.8, "along c": 1.72}, "birefringence_at_long_wavelengths": 0.076, "birefringence_at_589_nm": 0.08, "abbe_number": 57, "onset_of_direct_absorption_at_1_per_μm_eV": 6.62, "onset_above_band_gap_eV": 0.91, "onset_of_direct_absorption_at_10_per_μm_eV": 7.35, "direct_absorption_at_589_nm_per_μm": 0, "efficiency_of_an_ideal_solar_cell_0.5_μm_thick_by_direct_absorption_percent": 0.0}, "ground_state": {"method": "r²SCAN+rVV10", "program": "dft", "energy_above_hull_meV_per_atom": 0, "magnetic_order": "none"}, "notes_on_the_results": {"notes": ["Every transition is moved up by 1.25 eV, which makes the least direct gap 5.71 eV, as in HSE06. That is also its band gap.", "The transition across r²SCAN+rVV10's least direct gap, at Γ, is forbidden or nearly so: its Kane energy 2|p|²/m is under 0.01 eV. The first transition at that point whose mean Kane energy is 1 eV or more lies 1.66 eV higher.", "Direct absorption that is under 1 per μm, but can still matter in a thick piece, begins at the least direct gap of 5.71 eV.", "Some polarisation reaches 1 per μm at 6.61 eV, and at 7.05 eV all of them do, a spread of 0.44 eV. By axis, it is first reached at 6.61 eV across c and 7.05 eV along c.", "Up to 13 eV, the mean ε₂, smoothed by 0.1 eV, has peaks of 4.0 at 8.2 eV, 2.6 at 9.5 eV and 4.0 at 10.8 eV.", "The onsets share the error of HSE06's gap. In our tests on crystals other than halides to which it gave 4 to 6 eV, HSE06 missed 14 measured band gaps by 0.4 eV on average, nearly always too narrow, and 28 edges of absorption by as much, either way.", "The remaining notes are on the crystal's structure and ground state.", "The crystal's strongest bonds, judged by their lengths, formed layers before its relaxation, and now form a three-dimensional network."]}, "run_times": {"this_property": ["HSE06 single point with band energies (11 atoms, 36 k-points, bands at 1 k-point): 8 s on 16 vCPUs (AMD EPYC).", "r²SCAN+rVV10 single point with independent-particle optics (11 atoms, 108 k-points, 84 bands, k·p interpolation between the k-points): 25 s on 4 vCPUs (AMD EPYC).", "r²SCAN+rVV10 single point with independent-particle optics (11 atoms, 108 k-points, 1 k-point for the optics, 26 empty bands): 13 s on 4 vCPUs (AMD EPYC).", "Together these used 4.7 vCPU-minutes."]}}